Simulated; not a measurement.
{"formula": "Zr5N2", "space_group": "C2/c", "property": "surface energy and work function", "of": {"face": "(2 0 -1)", "terminations": ["2 N, with 2 Zr at 1.20 Å beneath it as cut", "2 Zr, with Zr at 0.12 Å beneath it as cut"]}, "method": {"name": "r²SCAN on a slab", "program": "dft", "known_error": "In our r²SCAN tests, work functions were 0.2 eV too low on average and up to 0.7 (37 faces of 16 crystals), and five elements' mean surface energies within 21% of measurement; compounds' are untested."}, "notes": ["The surface stress is rough: in our test on one face of a metal, it went from 0.8 to 1.9 N/m with the mesh and the thickness.", "The cut breaks 32.5 Zr–Zr (3.12 to 3.52 Å) and 13.0 Zr–N (2.25 to 2.31 Å) bonds per nm², for the two new faces together.", "The slab's two sides differ, so its energy and stress are their means, and any pair of numbers is in the order of the terminations.", "The slab is bare and stoichiometric. A learned potential (PET-OMat) chose its cut and starting positions, from which r²SCAN relaxed it, with its middle held. A reconstruction may have been missed, and no other thickness was tried."], "values": {"mean_surface_energy_J_per_m2": 2.24, "work_function_eV": [4.28, 4.19], "mean_tensile_surface_stress_averaged_over_directions_N_per_m": 1.1, "outer_atoms_move_out_from_slab_middle_A": [{"N": -0.44}, {"Zr": 0.01}]}, "structure": {"cell": {"a": 14.502, "b": 5.528, "c": 6.243, "beta": 104.08}, "sites": [["Zr", "4e", 0, 0.0798, 0.25], ["Zr", "8f", 0.1029, 0.436, 0.9762], ["Zr", "8f", 0.2045, 0.0678, 0.6354], ["N", "8f", 0.1499, 0.2454, 0.3029]], "relaxed_in": "r²SCAN", "starting_structure": "a calculated one from the Alexandria database", "slab": {"atoms": 28, "thickness_A": 10.5, "surface_cell": {"a": 5.53, "b": 8.78, "gamma": 71.7}}}, "ground_state": {"method": "r²SCAN", "program": "dft", "energy_above_hull_meV_per_atom": 17, "magnetic_order": "none"}, "notes_on_the_results": {"notes": ["Another cut of this face gives 2.19 J/m²."]}, "run_times": {"this_property": ["The learned potential PET-OMat, first guess at the structure, which DFT may not use (14 atoms): 13 s on 4 vCPUs (AMD EPYC).", "The learned potential PET-OMat, screening and relaxations of candidate slabs, 4 runs (at most 112 atoms): from 39 s (1 face) to 3.6 min (19 faces) on 16 vCPUs, summing to 6.1 min.", "r²SCAN relaxation in a fixed cell (28 atoms, 42 k-points, cell with vacuum, 6 steps): 2.0 min on 4 vCPUs (Intel Xeon 6975P-C).", "r²SCAN single point, 2 runs: 63 s (14 atoms, 900 k-points) and 69 s (28 atoms, 90 k-points, cell with vacuum) on 4 vCPUs.", "r²SCAN relaxation in a fixed cell, 3 runs (cell with vacuum): from 50 s (28 atoms, 35 k-points, 7 steps) to 2.1 min (56 atoms, 20 k-points, 6 steps) on 16 vCPUs (AMD EPYC), summing to 4.2 min.", "r²SCAN single point, 2 runs: 1.7 min (14 atoms, 770 k-points) and 1.8 min (28 atoms, 70 k-points, cell with vacuum) on 4 vCPUs.", "r²SCAN single point, 4 runs: from 47 s (14 atoms, 910 k-points) to 1.8 min (56 atoms, 35 k-points, cell with vacuum) on 16 vCPUs (AMD EPYC), summing to 5.3 min.", "Together these used 4.7 vCPU-hours.", "These runs were for 4 cuts of its faces together."]}}